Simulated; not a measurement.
{"formula": "CaIn2O4", "space_group": "Cmcm", "property": "electronic permittivity and Born charges", "method": {"name": "HSE06 perturbation theory, with the ions held, on the structure from r²SCAN", "program": "dft", "known_error": "In our tests of HSE06 on 19 crystals without moments, the electronic permittivity was typically 2% from the measured one, and at worst 35% too low."}, "notes": ["Those differ slightly, which adds to the error of any difference between the runs, and can by itself fail a check.", "The indices and the reflectance, at normal incidence, hold well below the gap and above the vibrations, and the polarisability is by Clausius and Mossotti's relation. A single permittivity is a mean over directions, and the single index and the reflectance follow from the mean electronic permittivity. The principal indices are listed lowest first, and the birefringence is their spread.", "Tensors have x along a and y in the plane of a and b, and a Born tensor is that of the atom at its site's listed position, with a row for each direction of the field. An element's sites are numbered in the structure's order.", "The structure's stability wasn't tested in HSE06.", "The remaining notes are on the crystal's structure and ground state.", "The gap of an oxide of Zn, Cd, In or tetravalent Sn in r²SCAN is often half the real one."], "caution": "Some of these results are doubtful; see the notes after them.", "values": {"electronic_permittivity": 4.02, "refractive_index": 2.01, "principal_refractive_indices": [1.973, 2.015, 2.026], "birefringence": 0.053, "reflectance_below_the_gap": 0.112, "electronic_polarisability_Å3_per_formula_unit": 10.6, "electronic_permittivity_tensor": [[4.11, 0, 0], [0, 4.06, 0], [0, 0, 3.89]], "born_charges_e": [{"site": "Ca", "mean": 2.46, "tensor": [[2.51, 0, 0], [0, 2.52, 0], [0, 0, 2.35]]}, {"site": "In", "mean": 3.32, "tensor": [[3.5, 0, 0], [0, 3.34, 0.11], [0, 0.24, 3.1]]}, {"site": "O1", "mean": -2.45, "tensor": [[-2.83, 0, 0], [0, -2.6, 0.44], [0, 0.44, -1.93]]}, {"site": "O2", "mean": -2.22, "tensor": [[-1.85, 0, 0], [0, -2.11, 0], [0, 0, -2.68]]}, {"site": "O3", "mean": -2.21, "tensor": [[-2.41, 0, 0], [0, -2.25, -0.01], [0, -0.08, -1.97]]}]}, "structure": {"cell": {"a": 3.201, "b": 10.573, "c": 10.459}, "sites": [["Ca", "4c", 0, 0.1118, 0.25], ["In", "8f", 0, 0.3659, 0.0725], ["O", "4a", 0, 0, 0], ["O", "4c", 0, 0.4568, 0.25], ["O", "8f", 0, 0.2727, 0.6125]], "relaxed_in": "r²SCAN", "starting_structure": "a guess, made by putting other elements into another crystal's structure, and relaxing or resizing it with learned potentials"}, "ground_state": {"method": "r²SCAN", "program": "dft", "energy_above_hull_meV_per_atom": 14, "magnetic_order": "none"}, "notes_on_the_results": {"notes": ["The field's k-mesh was a little too coarse. So HSE06's response is corrected by two thirds of the change that r²SCAN shows from that mesh to a converged one, since HSE06's electronic permittivity changed by about that share in our tests. Uncorrected, the mean electronic permittivity is 3.99.", "The remaining notes are on the crystal's structure and ground state.", "The crystal lies 14 meV per atom above another structure of this formula, one built by analogy with a form of SrIn₂O₄, in space group Pnma."]}, "run_times": {"this_property": ["HSE06 single point (14 atoms, 24 k-points): 14 s on 16 vCPUs (AMD EPYC).", "HSE06 DFPT permittivity and Born charges with their ground state (14 atoms, 24 k-points): 6.5 min on 16 vCPUs (AMD EPYC).", "r²SCAN DFPT permittivity and Born charges with their ground state (14 atoms, 24 k-points): 93 s on 4 vCPUs (AMD EPYC).", "r²SCAN DFPT permittivity and Born charges with their ground state (14 atoms, 80 k-points, further k-points of its own for the field's response): 37 s on 16 vCPUs (AMD EPYC).", "Together these used 2.1 vCPU-hours."]}}